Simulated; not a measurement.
{"formula": "Er2HfS5", "space_group": "Pnma", "property": "orbital make-up of the electronic states", "method": {"name": "r²SCAN, with Löwdin's projections of the states", "program": "our DFT code", "known_error": "In our tests on 61 crystals, our DFT code and VASP agreed within 0.05 eV on a centre and 1 point on a share nine times in ten, but another choice of orbitals often changes a share by 10 to 60% of itself, and typically moves a centre by 0.1 eV, or by 0.3 for an early metal's d and 0.7 for a metal's p."}, "notes": ["Our DFT code projects the states on free atoms' orbitals, made orthogonal by Löwdin's method, and our own script averages over energy, so counts and shares are approximate.", "A shell's centre is the mean energy of the middle 80% of its filled states, over all its element's atoms, and its marks are the means around their 10% and 90% points. Its count includes its share of the bonds, so a formally empty shell has one too.", "Energies are from the valence-band top, and states are counted down to −17 eV. A shell may have gaps between its marks, so its centre is a mean and needn't be a level. Weight in a distant band can pull a mark far out, and the centre too.", "The shares of the highest filled and the lowest empty state are means over any states that are degenerate with them. Those within 0.3 eV can differ, since a flatter band nearby can outweigh that state.", "The rest of the states lies in shells that aren't named, such as most elements' outer s, or in no orbital, as between the atoms. Most metals' empty p shells aren't projected on, so their neighbours' counts and shares take in part of that weight.", "The d shell of Er is wide enough to take in part of the neighbours' states, so its weight in the filled states can be too high.", "These states are calculated without spin–orbit coupling, which would split Hf 5d.", "The remaining notes are on the crystal's structure and ground state.", "Er is calculated as trivalent, with its 4f electrons held in the core, so their moment and levels are left out. Its PAW file is pslibrary's, regenerated with an added f projector that was set by agreement with VASP.", "The gap in r²SCAN is typically 20 to 30% too narrow, by our tests.", "The ground state's values with spin–orbit coupling are our DFT code's without it, plus the changes that VASP finds in r²SCAN, since our DFT code can't add it with our PAW files that hold 4f electrons in the core."], "structure": {"cell": {"a": 11.498, "b": 7.657, "c": 7.207}, "sites": [["Er", "8d", 0.1793, 0.003, 0.0191], ["Hf", "4c", 0.4951, 0.25, 0.0757], ["S", "4c", 0.2078, 0.25, 0.3081], ["S", "4c", 0.3193, 0.25, 0.8299], ["S", "4c", 0.497, 0.25, 0.4485], ["S", "8d", 0.0956, 0.036, 0.6598]], "relaxed_in": "r²SCAN", "starting_structure": "a calculated one from the Materials Project"}, "values": {"filled_shells": {"Er 5d": {"electrons_per_atom": 1.8, "centre_eV": null, "lower_mark_eV": null, "upper_mark_eV": -1.2}, "Hf 5d": {"electrons_per_atom": 2.6, "centre_eV": null, "lower_mark_eV": null, "upper_mark_eV": -1.1}, "S 3p": {"electrons_per_atom": 4.7, "centre_eV": -2.62, "lower_mark_eV": -4.7, "upper_mark_eV": -0.8}}, "shares_within_0.3_eV_of_the_valence_band_top_percent": {"S 3p": 90, "Hf 5d": 4, "Er 5d": 4, "the rest": 3}, "shares_within_0.3_eV_of_the_conduction_band_bottom_percent": {"Er 5d": 59, "Hf 5d": 18, "S 3p": 10, "the rest": 12}, "shares_of_the_highest_filled_state_percent": {"S 3p": 95, "Er 5d": 2, "Hf 5d": 1, "the rest": 2}, "shares_of_the_lowest_empty_state_percent": {"Er 5d": 68, "Hf 5d": 11, "S 3p": 10, "the rest": 11}}, "ground_state": {"method": "r²SCAN", "program": "our DFT code", "energy_above_hull_meV_per_atom": 25, "magnetic_order_without_4f_moments": "none"}, "notes_on_the_results": {"notes": ["Part of Er 5d lies far down, among the s bands, which pull its lower mark down to −12.3 eV, and can pull its centre too, which comes out at −4.10 eV, so neither is given as a value.", "Part of Hf 5d lies far down, among the s bands, which pull its lower mark down to −11.6 eV, and can pull its centre too, which comes out at −3.86 eV, so neither is given as a value."]}, "run_times": {"this_property": ["Our DFT code, r²SCAN single point with density of states (32 atoms, 48 k-points, 320-point k-mesh for the density of states): 99 s on 16 vCPUs (AMD EPYC)."]}}